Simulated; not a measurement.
{"defect": "a dangling bond on C, backed by three C", "passivant": "H", "place": "0.9 Å into the diamond from interface 2, diamond(111) under SiO₂", "stack": "SiO₂ on diamond(111)", "series": ["H on the dangling bonds in a stack of SiO₂ on diamond(111)"], "model": "The clean cell has 294 atoms and is 10.1 × 11.0 Å in the plane. It repeats 10 Å of diamond and 10 Å of amorphous SiO₂, with no vacuum. In the plane the diamond has r²SCAN's lattice constant (a = 3.560 Å). The film is one small, fully bonded network of about 2.2 g/cm³, which stands in for the glass. Each face has 18 C–O bonds to the film. In r²SCAN the oxide's conduction band lies under the diamond's. The cell is one of 48 networks that were annealed by switching bonds under a model of springs, with four H atoms on chosen sorts of site. The learned potential PET-MAD relaxed the lowest, and r²SCAN chose among eight for a low energy, a clean gap, a small field in the channel and a usual density. The cell was aged until 47 anneals and pushes with PET-MAD proposed nothing that r²SCAN put 0.01 eV lower. r²SCAN then relaxed its atoms and its period. A real interface has many local structures, and this is only one.", "method": "Plane-wave PAW DFT in our DFT code, with waves that fade out about a cutoff of 510 eV and end at 561, the one k-point (¼, ¼, ¼) and 0.01 eV of Gaussian smearing. The meta-GGA r²SCAN and the screened hybrid HSE06 each relaxed all the atoms, at a fixed lattice. The learned potential PET-MAD, which knows no charge, relaxed 12 starts of the bare defect and 13 with the passivant, and proposed their forms. Rough neutral single points, and then the relaxed states' orbitals, suggested which charges could be stable with the Fermi level between about -1.6 and 5.3 eV on HSE06's scale below. No charge past ±4 was tried, nor past ±2 in a cell that differs from the clean one only by an O atom or an added H. r²SCAN relaxed the likeliest forms, and any that were built by rule, with the charge +1, 0 or −1 when bare and 0 with the passivant. In each charge that the passivated one held, it also relaxed any new form among the lowest two that another learned potential found from those forms and 32 or more distortions. HSE06 relaxed the lowest of them, and further starts. Each charge's lowest state was then solved again with a free spin and a search for lower electronic states. A charge counts only if it stays at the defect, and its periodic images are removed by this study's own solution of Komsa and Pasquarello's model for layered dielectrics. The single points are only of the charges that HSE06 holds. So small a cell can't show a shallow level. A layer's band edges are calculated apart, in the same functional on a k-mesh, and lined up by the potential at its inner atoms. They are the bulk material's, and lack a thin layer's confinement, though a monolayer's are those of the lone sheet. A crystal's have r²SCAN's shift from spin–orbit coupling, which nothing else has, and a glass's lie in the tails of its bands. No energy has vibrations or temperature.", "known_errors": "Against 10 measured activation energies of H₂'s reaction with dangling bonds and of the H's loss, with zero-point terms, HSE06 was 0.35 eV off on average (16% of their size). That missed our marks, but beat predicting no change between like cases. The others' mean misses were: HISS 0.36 eV (17%), r²SCAN 0.39 eV (18%). At the Si and Ge of a channel, its barriers counted from H₂ in the gas were on average 0.33 eV too low (21%), and its energies to free an H atom 0.48 eV too high (18%). Some of the measured barriers count from H₂ dissolved in the oxide, which could move that first error by 0.1 eV (6%) either way. Those are all in Si, SiGe, SiC or SiO₂, and no other material's, passivant's or step's energy was checked. r²SCAN's anharmonic X–H stretches were on average 2.6% from 12 measured ones, some of them on free surfaces. That failed our check, as it did no better between like cases than predicting no change. Against 10 measured levels of dangling bonds at Si and SiC under SiO₂, HSE06 was 0.58 eV off on average (28% of the gap). That failed our check, as it did no better between like cases than predicting no change. On Si its +1/0 levels were on average 0.31 eV too low (28%), and its 0/−1 levels 0.13 eV too high (12%). On SiC those of a C adatom over a second-layer C, which may not be the measured centre, were 2.01 eV too high (62%). On the hollow site, which was tried afterwards, its +1/0 level was 0.43 eV too low (13%), and its 0/−1 level 0.92 eV too high (28%). Against 46 measured levels of main-group defects in bulk crystals, placed in the middle of such stacks' channels, HSE06 gave a value for 43, and was 0.13 eV off on average (7% of the gap). That missed our marks, but beat predicting no change between like cases. Against 24 measured levels of transition metals placed likewise, HSE06 was 0.18 eV off on average (13% of the gap). That passed our check. Against 9 measured levels in insulators, which are less surely assigned, HSE06 gave a value for 7, and was 0.54 eV off on average (8% of the insulator's calculated gap), mostly too low. That missed our marks, but beat predicting no change between like cases. Against 36 measured valence offsets at insulators, HSE06 was 0.73 eV off on average (36% of their size), mostly too low. That missed our marks, but beat predicting no change between like cases. HSE06's isotropic hyperfine couplings were a median of 22% from 9 measured ones. That missed our marks, but beat predicting no change between like cases. A 4×4 k-mesh moved r²SCAN's formation energies of seven defects by up to 0.03 eV (about 1%) in a stack on Si that is 12 Å wide, and a Si vacancy's by 0.18 eV (about 5%) in one of 11 Å. The search for forms had one round unless the method says two, and it can miss a lower one, above all in a glass. After one round, a harder search put some charge over 0.1 eV lower in r²SCAN in 18 of 70 random defects, by 0.55 eV on average (19% of those formation energies) and up to 1.3. After two, a third round did so in 8 of 50 others, by 0.47 eV on average (23% of those formation energies) and up to 1.0. A state with fewer than two unpaired electrons had our DFT code's light search for lower electronic states, and its standard one lowered none of 180 such states. In 139 defects, VASP's r²SCAN levels on the same structures differed by 0.02 eV on average (0.8% of the first layer's HSE06 gap). In 73 cases drawn at random, a wider search from another seed found a passivated form over 0.1 eV lower in r²SCAN for 21, by up to 3.44 eV (74% of its binding energy). In 69 cases, VASP's r²SCAN binding energy on the same structures differed by 0.03 eV on average (0.5%).", "notes": ["The passivated site is the clean stack's own, which was built round this H.", "In each charge the search preferred forms in which the passivant stays as a cap on that atom. One with other bonds can be lower.", "The lone interstitial: In HSE06's charge +1 it brings the new bonds C121–H295 and C145–H295. In HSE06's charge 0 it brings the new bonds C121–H295 and C145–H295. In HSE06's charge −1 it brings the new bonds C121–H295 and C145–H295.", "In HSE06 the conduction band of amorphous SiO₂ reaches into the gap of diamond, to 4.03 eV, so a level or a Fermi level over that lies in that band.", "Bare: At a level outside the gap of diamond, one of the two charges would in time give its carrier to those bands. It stays at the defect here, since this thin cell's gap is wider or its own atoms hold it.", "With the passivant: No other charge was run, as no form had an orbital at the defect that could take one in that range. This cell can't show a shallow level."], "conventions": "Edges, levels and orbitals count from each functional's own valence edge of diamond, where that layer comes nearest to the bare defect, though a lone interstitial inside that layer counts from the edge at its own place. A built-in field makes that edge vary with depth, which moves any energy that changes the charge. A binding energy is what it takes to remove the passivant, and a reaction energy is negative where passivation gives energy off. An energy at an edge or at mid-gap has the Fermi level there in diamond, and each defect in its lowest held charge. Atoms keep their numbers in the clean stack, added ones follow those, and z runs across the layers. Each near atom is at its periodic image nearest the defect, so a bond may cross the cell's edge. An IAO charge is an atom's charge in our DFT code's intrinsic atomic orbitals.", "band_edges_eV": {"HSE06": {"diamond": {"valence": 0.0, "conduction": 5.29}, "amorphous SiO₂": {"valence": -3.44, "conduction": 4.03}}, "HISS": {"diamond": {"valence": 0.0, "conduction": 6.02}, "amorphous SiO₂": {"valence": -3.7, "conduction": 4.84}}, "TASK": {"diamond": {"valence": 0.0, "conduction": 4.32}, "amorphous SiO₂": {"valence": -3.7, "conduction": 4.79}}, "r²SCAN": {"diamond": {"valence": 0.0, "conduction": 4.35}, "amorphous SiO₂": {"valence": -3.08, "conduction": 3.29}}, "G₀W₀ from HSE06, in the bulk crystal, on HSE06's scale, with no like correction to the defect's levels": {"known_error": "G₀W₀'s edges aren't shown to be better than the hybrids'. It has no vertex terms or vibrations, its gap of Si is 1.41 eV, or 26% over the 1.12 measured at room temperature, and a start from r²SCAN made seven crystals' gaps 6 to 15% narrower.", "diamond": {"valence": -0.88, "conduction": 5.21}}}, "binding_energy_eV": {"against a free H atom": {"with both in charge 0": {"HSE06": 4.51, "HISS": 4.55, "r²SCAN": 4.47}, "at the valence edge": {"HSE06": 4.51, "HISS": 4.46, "r²SCAN": 4.47}, "at mid-gap": {"HSE06": 4.51, "HISS": 4.55, "r²SCAN": 4.47}, "at the conduction edge": {"HSE06": 2.41, "HISS": 2.26, "r²SCAN": 2.77}}, "against interstitial H, as found at one place 3.0 Å into the diamond": {"at the valence edge, where HSE06 gives that the charge +1": {"HSE06": 5.69, "r²SCAN": 6.02}, "at mid-gap, where HSE06 gives that the charge 0": {"HSE06": 7.19, "r²SCAN": 6.97}, "at the conduction edge, where HSE06 gives that the charge −1": {"HSE06": 3.71, "r²SCAN": 4.29}}}, "reaction_energy_at_mid-gap_eV": {"exchanging atoms with H₂ molecules": {"HSE06": -2.25, "HISS": -2.29, "r²SCAN": -2.14}}, "effect on the gap of diamond": {"bare, it has a deep level in the gap; with the passivant, it is neutral across the gap": ["HSE06", "HISS", "r²SCAN"]}, "lowest_held_charges_as_the_Fermi_level_rises_through_that_gap": {"bare": {"HSE06": ["0", "−1"], "HISS": ["+1", "0", "−1"], "TASK": ["0", "−1"], "r²SCAN": ["0", "−1"]}, "passivated": {"HSE06": ["0"], "HISS": ["0"], "r²SCAN": ["0"]}}, "charge_transition_levels_eV": {"bare": {"+1/0": {"HSE06": -0.04, "HISS": 0.09, "TASK": -0.61, "r²SCAN": -0.41}, "0/−1": {"HSE06": 3.19, "HISS": 3.73, "TASK": 2.39, "r²SCAN": 2.65}}, "passivated": "No deep level was found."}, "agreement_of_the_functionals": {"spread_of_the_binding_energy_at_mid-gap": "0.08 eV, or 2% of HSE06's binding energy", "all_give_the_reaction_with_the_elements_one_sign": true, "all_give_one_effect_on_the_gap": true}, "bare_at_mid-gap_in_HSE06": [{"charge": "0", "net_spin_moment_mu_B": 1, "atoms": [{"atom": "C19", "bonds_angstrom": {"C34": 1.495, "C32": 1.496, "C33": 1.496}, "bond_angles_degrees": [113.7, 113.9, 114.1], "iao_charge": 0.0, "iao_charge_in_the_clean_stack": -0.16}], "largest_move_of_a_host_atom_angstrom": {"within 5 Å": 0.1, "beyond": 0.01}, "hirshfeld_spins": {"C19": 0.62}, "hyperfine_couplings_MHz": [{"atom": "C19", "isotope": "C-13", "isotropic": 222.4, "principal_values": [145.3, 145.3, 376.8]}, {"atom": "C54", "isotope": "C-13", "isotropic": 33.7, "principal_values": [28.3, 28.9, 44.1]}, {"atom": "C53", "isotope": "C-13", "isotropic": 32.7, "principal_values": [27.4, 27.9, 42.9]}, {"atom": "C32", "isotope": "C-13", "isotropic": -22.0, "principal_values": [-24.5, -23.9, -17.7]}], "localised_orbitals": [{"eV": -0.22, "spin": "up", "filling": 1.0, "share_on_the_near_atoms": 0.74, "largest_shares": {"C19": 0.44}}, {"eV": 3.29, "spin": "down", "filling": 0.0, "share_on_the_near_atoms": 0.86, "largest_shares": {"C19": 0.58}}], "included_correction_for_periodic_images_eV": 0.0}], "passivated_in_HSE06": [{"charge": "0", "net_spin_moment_mu_B": 0, "atoms": [{"atom": "C19", "bonds_angstrom": {"H204": 1.084, "C34": 1.526, "C32": 1.527, "C33": 1.528}, "bond_angles_degrees": [108.4, 108.7, 108.7, 110.1, 110.3, 110.5], "iao_charge": -0.16, "iao_charge_in_the_clean_stack": -0.16}, {"atom": "H204", "bonds_angstrom": {"C19": 1.084}, "iao_charge": 0.2, "iao_charge_in_the_clean_stack": 0.2}], "distances_across_the_defect_angstrom": {"C19–H204": 1.08}, "largest_move_of_a_host_atom_angstrom": {"within 5 Å": 0.0, "beyond": 0.0}, "included_correction_for_periodic_images_eV": 0.0, "near_atoms_angstrom": {"C19": [0.0, 0.0, 0.54], "H204": [0.0, 0.0, -0.54], "C34": [0.01, 1.45, 1.02], "C32": [-1.26, -0.71, 1.03], "C33": [1.25, -0.72, 1.03], "C8": [1.26, 2.17, 0.47], "C11": [-2.51, 0.01, 0.49], "C15": [1.26, -2.17, 0.51], "C10": [-1.27, -2.16, 0.53], "C17": [2.51, -0.01, 0.51], "O249": [-1.28, -2.1, -0.86], "O230": [1.24, -2.11, -0.89], "O286": [-2.46, 0.03, -0.93], "O229": [1.25, 2.1, -0.96], "O284": [-1.2, 2.18, -0.88], "O257": [2.48, -0.04, -0.89], "C54": [0.01, 1.46, 2.56], "C52": [-1.26, -0.72, 2.57], "C53": [1.26, -0.72, 2.57]}}], "hydrogen's_vibrations_in_r²SCAN": {"charge": "0", "stretches_with_only_that_bond's_atoms_moving_per_cm": [{"bond": "C19–H204", "length_angstrom": 1.085, "with_H": {"harmonic": 3142, "anharmonic_fundamental": 3028}, "with_D": {"harmonic": 2307, "anharmonic_fundamental": 2245}}], "harmonic_modes_of_its_H_with_all_other_atoms_held_per_cm": [1214, 1220, 3035], "their_zero_point_energy_eV": {"H": 0.339, "D": 0.24}}, "run_times": ["r²SCAN relaxation in our DFT code (294 atoms): 35 s on 16 vCPUs (AMD EPYC).", "search of the defect's forms with the learned potential PET-MAD, 4 runs (293 to 295 atoms): 193 to 666 s each on 16 vCPUs (AMD EPYC, Intel Xeon).", "r²SCAN single point with a search for lower states in our DFT code (294 atoms): 80 s on 16 vCPUs (AMD EPYC).", "r²SCAN rough single points on the proposed forms in our DFT code, 11 runs (293 to 295 atoms): 21 to 123 s each on 16 vCPUs (AMD EPYC 9755, Intel Xeon).", "r²SCAN relaxation in our DFT code, 26 runs (293 to 295 atoms): 9 to 16 s each on one H100.", "r²SCAN single point with a search for lower states in our DFT code, 7 runs (293 to 295 atoms): 10 to 42 s each on one H100.", "HSE06 relaxation in our DFT code (294 atoms): 226 s on 16 vCPUs (AMD EPYC).", "HSE06 single point with a search for lower states in our DFT code (294 atoms): 32 s on one H200.", "HSE06 relaxation in our DFT code, 7 runs (293 to 295 atoms): 12 to 18 s each on one H100.", "HSE06 single point with a search for lower states in our DFT code, 7 runs (293 to 295 atoms): 27 to 31 s each on one H100.", "HISS single point with a search for lower states in our DFT code, 4 runs (293 to 294 atoms): 48 to 53 s each on one H100.", "HISS single point with a search for lower states in our DFT code (294 atoms): 50 s on one H200.", "TASK single point with a search for lower states in our DFT code, 3 runs (293 atoms): 10 to 19 s each on one H100.", "TASK single point with a search for lower states in our DFT code (294 atoms): 69 s on 16 vCPUs (AMD EPYC).", "relaxations with a learned potential, and not DFT, 7 runs (294 to 295 atoms): 5 to 23 s each on one shared H100.", "r²SCAN displacements of hydrogen in our DFT code (294 atoms): 345 s on 16 vCPUs (AMD EPYC 9755)."]}